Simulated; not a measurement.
{"formula": "Ca2RhIrSi2", "space_group": "Ibam", "property": "Bader charges", "method": {"name": "r²SCAN, with Bader's analysis of the density", "program": "our DFT code", "known_error": "In our tests on over 100 crystals, our DFT code's and VASP's mean charges of an element differed by 0.01 e in the median, and by about 0.3 e at most, in perchlorates, where our DFT code's match a calculation with all the electrons."}, "notes": ["A Bader charge is not an oxidation state: in a salt it's usually smaller, and in an alloy it also counts how the atoms share the space.", "Our own script averages the atoms' charges, and gives any maximum of the density on a bond between two like atoms of a non-metal or metalloid to those atoms.", "Electrons between the atoms, as in an electride, count as an atom's unless the density has a maximum there.", "The values leave out spin–orbit coupling."], "values": {"mean_charges_e": {"Ca": 1.33, "Rh": -0.96, "Ir": -1.65, "Si": -0.02}, "mean_basin_volumes_Å3": {"Ca": 15.0, "Rh": 19.3, "Ir": 22.8, "Si": 22.7}}, "structure": {"cell": {"a": 5.814, "b": 13.91, "c": 5.813}, "sites": [["Ca", "8j", 0.2473, 0.1652, 0], ["Rh", "4a", 0, 0, 0.25], ["Ir", "4b", 0.5, 0, 0.25], ["Si", "8j", 0.2477, 0.408, 0]], "relaxed_in": "r²SCAN", "starting_structure": "a calculated one from the Alexandria database"}, "ground_state": {"method": "r²SCAN", "program": "our DFT code", "energy_above_hull_meV_per_atom": 25, "magnetic_order": "none"}, "run_times": {"this_property": ["Our DFT code, r²SCAN single point with Bader charges (12 atoms, 432 k-points): 16 s on 16 vCPUs (AMD EPYC)."]}}